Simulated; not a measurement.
{"formula": "CaMnO3", "space_group": "Pnma", "property": "magnetic ground state among collinear orders", "method": {"name": "r²SCAN+U (U = 1.7 eV on Mn)", "program": "dft", "known_error": "On oxides and halides with a U in our tests, it told rightly whether a magnet has a net moment or is an antiferromagnet in 158 of 184, missed measured ordered moments by 0.3 μB on average, and gave an order to 10 of 11 that really have none."}, "notes": ["The moments are spins alone, and a site's is that within a sphere whose radius is about 0.4 of its atom's shortest bond.", "In our tests on oxides, the gap in r²SCAN with a U missed measured ones by 0.5 eV on average, and was about as often too wide as too narrow."], "caution": "Some of these results are doubtful; see the notes after them.", "structure": {"cell": {"a": 5.282, "b": 7.432, "c": 5.248}, "sites": [["Ca", "4c", 0.0385, 0.25, 0.4927], ["Mn", "4a", 0, 0, 0], ["O", "4c", 0.4876, 0.25, 0.5697], ["O", "8d", 0.2121, 0.5362, 0.7111]], "relaxed_in": "r²SCAN+U (U = 1.7 eV on Mn)", "starting_structure": "a calculated one from the Materials Project"}, "values": {"magnetic_order": "antiferromagnetic", "kind_of_order_is_decided_in_this_method": true, "net_moment_μB_per_formula_unit": 0.0, "site_moments_μB": {"Mn": [2.53, -2.53]}, "list_of_orders": [{"order": "the ground state's order (spins opposed in all of the Mn–Mn pairs at 3.73 Å, none at 5.25 Å and none at 5.27 Å)", "energy_meV_per_magnetic_atom": -16.7}, {"order": "spins opposed in 2/3 of the Mn–Mn pairs at 3.73 Å, all at 5.25 Å and half at 5.27 Å", "energy_meV_per_magnetic_atom": -16.3}, {"order": "spins opposed in 2/3 of the Mn–Mn pairs at 3.73 Å, none at 5.25 Å and all at 5.27 Å", "energy_meV_per_magnetic_atom": -13.8}, {"order": "spins opposed in 5/6 of the Mn–Mn pairs at 3.73 Å, none at 5.25 Å and half at 5.27 Å", "energy_meV_per_magnetic_atom": -13.6}, {"order": "parallel spins", "energy_meV_per_magnetic_atom": 0}]}, "measured": ["The measured magnetic order is antiferromagnetic, in a G-type pattern, at low temperature (quoted by Günter et al., arXiv:1205.1623, 2012).", "The measured ordered moment of its Mn atoms is 2.6 μB (quoted by Mahrouch et al., arXiv:2310.18782, 2023).", "A real order can be non-collinear, or repeat over a longer distance than any of the few arrangements that are calculated.", "An ordered moment that is measured by neutrons includes the orbital part, and in an antiferromagnet is lowered by zero-point fluctuations of the spins, while a calculated one is the spin within a sphere."], "ground_state": {"method": "r²SCAN+U", "program": "dft", "energy_above_hull_meV_per_atom": 12}, "notes_on_the_results": {"notes": ["By their coarse meshes of k-points, the list's energies can be several meV off.", "Spins are opposed in all of the Mn–Mn pairs at 3.72 Å and in none at 5.26 Å. The spins form alternating (110) layers, 2.2 Å apart. The pairs that O bridges at over 140° are Mn–O–Mn at 3.72 Å (156 to 157°), all opposed.", "This is the lowest state found from 18 collinear starts. The list's distances and energies, per Mn, are from rougher runs with fewer k-points, on the structure relaxed from parallel spins. With the two compared states relaxed and with the full k-points, this state lies 19.9 meV per Mn below parallel spins. The list leaves out further states, from −12.1 up."]}}